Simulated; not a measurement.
{"formula": "Sc2SnSe4", "space_group": "Fd-3m", "property": "band gap", "method": {"name": "HSE06, without phonons or spin–orbit coupling, but for the values that name the coupling", "program": "dft", "known_error": "In our tests on 150 semiconductors to which it gave 1 to 4 eV, HSE06 missed the measured gap by 0.3 eV on average, and was up to about 1 eV too narrow in ionic ones."}, "notes": ["HSE06's band edges were sought on its k-mesh, at points where the ground state's bands lie at or near their edges, and where its own levels pointed to a narrower gap. So a place that symmetry doesn't fix is usually taken from those bands, and is only rough.", "The change that spin–orbit coupling makes to the gap is from HSE06 made self-consistent with it.", "Coordinates of k are in the reciprocal axes of the conventional cell."], "caution": "The crystal's structure or ground state is in some doubt; see the notes after the results.", "structure": {"origin_choice": 2, "cell": {"a": 11.507}, "sites": [["Sc", "16c", 0, 0, 0], ["Sn", "8b", 0.375, 0.375, 0.375], ["Se", "32e", 0.2356, 0.2356, 0.2356]], "relaxed_in": "r²SCAN+rVV10", "starting_structure": "a calculated one from the Open Quantum Materials Database"}, "values": {"band_gap_eV": 1.14, "gap_type": "indirect", "valence_top_at": "W", "conduction_bottom_at": "Γ", "least_direct_gap_eV": 1.33, "least_direct_gap_at": "near k = (1, 0.44, 0.06)", "band_gap_with_spin_orbit_eV": 1.1, "least_direct_gap_with_spin_orbit_eV": 1.23}, "ground_state": {"method": "r²SCAN+rVV10", "program": "dft", "energy_above_hull_meV_per_atom": 103, "band_gap_eV": 0.69, "band_gap_with_spin_orbit_eV": 0.66, "magnetic_order": "none"}, "notes_on_the_results": {"notes": ["The remaining notes are on the crystal's structure and ground state.", "Another structure of this formula, one built by analogy in space group Pnma, lies 71 meV per atom below the crystal."]}, "run_times": {"this_property": ["HSE06 single point with band energies, 2 runs (14 atoms, bands at 2 k-points): 23 s (2×2×2 k-mesh) and 50 s (4×4×4 k-mesh) on 16 vCPUs (Intel Xeon).", "HSE06+SOC single point with band energies (14 atoms, 2×2×2 k-mesh, bands at 2 k-points): 59 s on 32 vCPUs (Intel Xeon).", "Together these used 51 vCPU-minutes."]}}